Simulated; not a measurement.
{"formula": "La6MgIn5", "space_group": "Cmmm", "property": "optical response and colour of a metal", "method": {"name": "r²SCAN", "program": "dft", "known_error": "In our tests on 21 metals, its reflectance near 633 nm missed the measured one by 4 percentage points in the median, but by 19 to 28 in copper, TiN and AuAl₂, and in an earlier test by 38 in VN."}, "notes": ["The spectrum is that of independent particles, without local fields or spin–orbit coupling. The free electrons' damping isn't calculated, but taken as 0.1 eV. The transitions between bands are smeared by 0.1 eV, and their lifetimes, which would smooth peaks and dips, are left out.", "A reflectance is a flat surface's at normal incidence, and the colour is that of its mirror reflection in daylight. They and ε are means over polarisations. The film is free-standing and has that mean ε, and the sunlight is AM1.5G. The sphere is far smaller than the wavelength, and a value for a range is a mean over photon energy. The dip is the lowest clear local minimum from 390 to 750 nm, and its place is only rough.", "r²SCAN misplaces the f levels of La, so the transitions from or to them are unreliable.", "The lowest plasmon is taken as the first energy at which ε₁ rises through zero with an ε₂ under 2, or under 5 if that zero is sharp. The strongest peak of energy loss can lie far higher. Over 8 eV ε₁ often grazes zero, so the plasmon can be many eV wide, and another zero could have counted. Its energy hasn't been tested against measurement."], "structure": {"cell": {"a": 5.602, "b": 16.877, "c": 7.902}, "sites": [["La", "4k", 0, 0, 0.2546], ["La", "8n", 0, 0.3307, 0.2488], ["Mg", "2b", 0.5, 0, 0], ["In", "2c", 0.5, 0, 0.5], ["In", "4i", 0, 0.1592, 0], ["In", "4j", 0, 0.1661, 0.5]], "relaxed_in": "r²SCAN", "starting_structure": "a calculated one from the Alexandria database"}, "values": {"unscreened_plasma_energy_of_free_electrons_eV": 2.46, "least_unscreened_plasma_energy_over_polarisations_eV": 2.33, "polarisation_of_plasmon_and_onset": "none, as they are those of the mean ε", "lowest_plasmon_eV": 11.36, "interband_onset_eV": null, "reflectance_percent": {"450 nm": 59, "550 nm": 60, "633 nm": 55, "650 nm": 56}, "permittivity_at_633_nm": {"ε1": -1.2, "ε2": 21}, "dip_in_reflectance": {"wavelength_nm": 620, "reflectance_percent": 55}, "interband_ε2": {"0.5 eV": 18, "0.75 eV": 31, "1 eV": 47, "1.25 eV": 42, "1.5 eV": 30, "2 eV": 21, "3 eV": 9.9, "5 eV": 5.2}, "plasmonic_quality_−ε1/ε2_at_633_nm": 0.06, "colour_CIELAB": {"L*": 81, "a*": -4, "b*": 0, "C*": 4}, "sunlight_absorbed_by_an_opaque_piece_percent": 40, "daylight_through_a_10_nm_film_percent": 21, "width_of_hyperbolic_range_eV": 0.0, "absorption_of_a_small_sphere_in_water_um2_per_um3": {"400 to 700 nm": 18, "700 to 1350 nm": 4.3}, "mean_interband_ε2_from_800_to_2500_nm": 36}, "ground_state": {"method": "r²SCAN", "program": "dft", "energy_above_hull_meV_per_atom": 26, "magnetic_order": "none"}, "notes_on_the_results": {"notes": ["The free electrons' plasma energy is 2.46 eV (2.3 along a, 2.5 along b and 2.5 along c). The mean ε₁ first rises through zero at 0.46 eV, but with an ε₂ of 26 that is too damped to count as a plasmon. The lowest zero that is sharp, or has little loss, is the plasmon at 11.36 eV.", "Up to 8 eV, the mean ε₂ of the transitions between bands has local peaks of 48 at 1.1 eV, 6.8 at 5.6 eV and 2.1 at 7.7 eV. It is already over 1 at 0.3 eV, the lowest energy that is looked at, so no onset is given. A clear window, in which it stays under 1 just above the plasmon, is looked for only where the plasmon lies under 5 eV.", "Between 0.5 and 5 eV, a small sphere of it in water absorbs with its most prominent peak at 4.02 eV, where its cross-section for each volume is 82 μm² per μm³ and ε is −2.6 + 5.0i for the polarisation that absorbs most. The sphere's plasmon needs ε₁ near −3.5 and a small ε₂.", "From 1.24 eV to 1.31 eV, ε₁ is negative for one polarisation and positive for another. But to count as hyperbolic it has to be larger in size than ε₂ in both, and no such range is 0.05 eV wide. Within that stretch it comes nearest at 1.28 eV, where ε is 1.9 + 40i along a, −1.7 + 40i along b and 1.4 + 41i along c."]}, "run_times": {"this_property": ["r²SCAN single point with independent-particle optics (12 atoms, 160 k-points, 80-point k-mesh for the optics, 245 bands, k·p interpolation between the k-points): 5.1 min on 4 vCPUs (AMD EPYC)."]}}